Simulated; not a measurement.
{"formula": "Sr8Sb4OF2", "space_group": "I4/mmm", "property": "spin–orbit splittings at the band edges", "method": {"name": "r²SCAN with spin–orbit coupling", "program": "dft", "known_error": "In our tests on 11 semiconductors with no atom heavier than tellurium, r²SCAN's split-off energies were typically 5% under the measured ones (in Carrier and Wei, arXiv:cond-mat/0403409), while its gaps are usually too narrow, and its spin splittings have had only one test against measurement (Sakano et al., arXiv:1205.3005)."}, "notes": ["The bands, and so the gap, were made self-consistent with spin–orbit coupling, with no atom moved.", "The crystal has an inversion, which with time reversal keeps every level twofold, so no band's spins are split.", "Coordinates of k are in the reciprocal axes of the conventional cell.", "The remaining notes are on the crystal's structure and ground state.", "The gap in r²SCAN+rVV10 is typically 20 to 30% too narrow, by our tests.", "With spin–orbit coupling a gap in r²SCAN+rVV10 is usually too narrow, so it needn't be nearer the real one than the gap without."], "structure": {"cell": {"a": 4.909, "c": 35.729}, "sites": [["Sr", "4c", 0, 0.5, 0], ["Sr", "4d", 0, 0.5, 0.25], ["Sr", "4e", 0, 0, 0.0828], ["Sr", "4e", 0, 0, 0.3407], ["Sb", "4e", 0, 0, 0.1781], ["Sb", "4e", 0, 0, 0.4333], ["O", "2a", 0, 0, 0], ["F", "4e", 0, 0, 0.2715]], "relaxed_in": "r²SCAN+rVV10", "starting_structure": "a calculated one, made by putting other elements into a structure from the Materials Project or the Crystallography Open Database and relaxing it with the learned potential PET-OMat"}, "values": {"r²SCAN_gap_without_the_coupling_eV": 1.33, "r²SCAN_gap_with_the_coupling_eV": 1.16, "valence_top_at": "zone-boundary point k = (0, 0, 1)", "conduction_bottom_at": "zone-boundary point k = (0, 0, 1)", "valence_spin_splitting_meV": 0, "valence_spin_splitting_coefficient_α_eV_Å": 0, "conduction_spin_splitting_meV": 0, "conduction_spin_splitting_coefficient_α_eV_Å": 0}, "ground_state": {"method": "r²SCAN+rVV10", "program": "dft", "energy_above_hull_meV_per_atom": 17, "magnetic_order": "none"}, "notes_on_the_results": {"notes": ["Without the coupling, neither edge is a threefold level that lies clear of the other bands, so no split-off energy is given."]}, "run_times": {"this_property": ["r²SCAN single point, 2 runs (15 atoms): 10 s (25 k-points) and 23 s (128 k-points) on 4 vCPUs (AMD EPYC).", "r²SCAN single point with band energies, 2 runs (15 atoms, 25 k-points): 10 s (bands at 3 k-points) and 19 s (bands at 31 k-points) on 4 vCPUs (AMD EPYC).", "r²SCAN+SOC single point with band energies (15 atoms, 25 k-points, with a search for the band edges over many further k-points): 17 s on 16 vCPUs (AMD EPYC).", "Together these used 8.7 vCPU-minutes."]}}